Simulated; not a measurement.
{"formula": "LuTiO3", "space_group": "Cc", "property": "magnetic ground state among collinear orders", "method": {"name": "r²SCAN+U (U = 1.4 eV on Ti)", "program": "dft", "known_error": "On oxides and halides with a U in our tests, it told rightly whether a magnet has a net moment or is an antiferromagnet in 158 of 184, missed measured ordered moments by 0.3 μB on average, and gave an order to 10 of 11 that really have none. Its competing phases and elements may have used any of our builds. Put on one zero, their energies agreed within 0.13 meV per atom in nine of ten, but about one magnetic run in fifty ended in another state."}, "notes": ["The moments are spins alone, and a site's is that within a sphere whose radius is about 0.4 of its atom's shortest bond.", "A label such as Ti1 counts that element's sites, in the structure's order.", "A U can give moments to a compound with one d electron that really has none, as it does the metal SrVO₃, and VO₂, whose ions really pair."], "caution": "Some of these results are doubtful; see the notes after them.", "structure": {"cell": {"a": 10.385, "b": 5.989, "c": 11.792, "beta": 90.39}, "sites": [["Lu", "4a", 0, 0.0035, 0], ["Lu", "4a", 0.1619, 0.4967, 0.4563], ["Lu", "4a", 0.328, 0.0053, 0.0021], ["Ti", "4a", 0.1852, 0.1874, 0.7325], ["Ti", "4a", 0.3307, 0.384, 0.2326], ["Ti", "4a", 0.4721, 0.1896, 0.7332], ["O", "4a", 0.0061, 0.0061, 0.7134], ["O", "4a", 0.0082, 0.347, 0.0707], ["O", "4a", 0.1553, 0.4873, 0.2599], ["O", "4a", 0.1634, 0.1467, 0.9023], ["O", "4a", 0.1647, 0.1937, 0.561], ["O", "4a", 0.317, 0.357, 0.0684], ["O", "4a", 0.3311, 0.0185, 0.2086], ["O", "4a", 0.346, 0.3199, 0.3925], ["O", "4a", 0.4795, 0.1804, 0.8968]], "relaxed_in": "r²SCAN+U (U = 1.4 eV on Ti)", "starting_structure": "a guess, made by putting other elements into another crystal's structure, and relaxing or resizing it with learned potentials"}, "values": {"magnetic_order": "ferromagnetic", "kind_of_order_is_decided_in_this_method": false, "net_moment_μB_per_formula_unit": 0.33, "magnetisation_T": 0.064, "site_moments_μB": {"Ti1": 0.64}, "list_of_orders": [{"order": "spins opposed in 2/3 of the Ti1–Ti1 pairs at 5.99 Å and none at 6.31 Å", "energy_meV_per_magnetic_atom": -0.1}, {"order": "spins opposed in none of the Ti1–Ti1 pairs at 5.99 Å and all at 6.31 Å", "energy_meV_per_magnetic_atom": 0.0}, {"order": "spins opposed in 2/3 of the Ti1–Ti1 pairs at 5.99 Å and all at 6.31 Å", "energy_meV_per_magnetic_atom": 0.0}, {"order": "spins opposed in none of the Ti1–Ti1 pairs at 5.99 Å and half at 6.31 Å", "energy_meV_per_magnetic_atom": 0.0}, {"order": "parallel spins", "energy_meV_per_magnetic_atom": 0}]}, "ground_state": {"method": "r²SCAN+U", "program": "dft", "energy_above_hull_meV_per_atom": 21}, "notes_on_the_results": {"notes": ["By their coarse meshes of k-points, the list's energies can be several meV off.", "The lowest orders that were compared lie within 1 meV per magnetic atom of each other, so in this method the crystal would order only below about 10 K, if at all, unless other pairs of spins couple more strongly.", "The crystal lies 21 meV per atom above another structure of this formula, one from the Materials Project in space group Pnma.", "The magnetic order is undecided, since the lowest states are too close to rank with confidence. One of them has opposed spins and no net moment, and the values are for another.", "This is the lowest state found from ten collinear starts. The list's distances and energies, per magnetic atom, are from rougher runs with fewer k-points, on the structure relaxed from parallel spins. The differences below zero are too small for those runs to tell, and weren't followed up. In the rougher runs, an opposed order at −0.1 meV per magnetic atom has a gap in r²SCAN+U that is 0.08 eV wider than parallel spins'. The list leaves out further states, from 0.0 up. The atoms that count as magnetic here are 1/3 of the Ti.", "The electrons with a U may settle in several states, and this is the lowest that a search found in this cell."]}}